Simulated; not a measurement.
{"material": "AgIn", "family": "compounds of solder joints and wire bonds", "design": {"compound": "AgIn", "pad": "Ag", "solder": "In"}, "method": "r²SCAN with PAW at 550 eV and 0.25 eV of Methfessel–Paxton smearing, on a k-mesh that stands for a block about 54 Å wide (80 Å for cells of up to eight atoms). The cell and atoms are relaxed within their starting symmetry, from a measured structure or a listed one that a learned potential may have relaxed. The elements and rivals were relaxed beforehand in the same way. Where a crystal has no moments and its bands overlap by under 0.4 eV, its gap is given too, in r²SCAN and HSE06, without spin–orbit coupling.", "check_against_measurements": {"summary": "For plain compounds the change of volume passed its check against diffraction, where differences between two missed by 1.6 percentage points (root mean square, 106 crystals), or 2.1 for those of Fe and Co (19). Differences in the heat missed calorimetry's by 11 kJ for each mole of atoms on 44 crystals, and by 9 on 8 of Fe and Co. Young's modulus was compared with measurements on 15, one of them calculated in another structure, while Fe₃Al, tried later, gave no value. The energy above rivals is unchecked.", "properties": {"change of volume": {"bar": "met", "least_change_taken_as_resolved": "2.2 percentage points"}, "heat of reaction": {"bar": "missed, with an error in a change of 11 kJ for each mole of atoms, against a bar of 8 and 27 for predicting no change", "least_change_taken_as_resolved": "11.1 kJ/mol of atoms"}, "Young's modulus": {"bar": "missed, with an error in a ratio of a factor of 1.33, against a bar of 1.22 and 1.58 for predicting no change", "least_change_taken_as_resolved": "34%"}}}, "no_result": "In r²SCAN at 0 K this ordered structure is unstable against a strain, so it has no modulus. The real compound may still be stable.", "run_times": ["r²SCAN relaxation of the cell, 2 runs (2 atoms): 12 to 17 s each on 4 vCPUs (AMD EPYC).", "r²SCAN relaxation in a strained cell, 3 runs (2 atoms): 18 to 27 s each on 4 vCPUs (AMD EPYC)."]}